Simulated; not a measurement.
{"formula": "FeGeOSe", "space_group": "Pca2_1", "property": "refractive index and optical absorption", "method": {"name": "r²SCAN+rVV10 by independent particles, moved to HSE06's gap, without excitons, local fields, phonons or spin–orbit coupling", "program": "dft", "known_error": "We have no test on magnets, and in our tests on 54 other crystals with direct gaps over 1.2 eV, it missed the refractive index measured below the gap by 3% on average."}, "notes": ["In a magnet one shift for all transitions is crude, and those within an ion's own shell, which colour many such crystals, are missing. Local fields would lower the index and the absorption most for light polarised perpendicular to its layers. In our tests on four layered semiconductors, that index less the one within the layers was 0.2 to 0.6 too high, so a large birefringence may be half the real one, and a small one many times too small or of the wrong sign.", "The onsets share the error of HSE06's gap. In our tests on 44 magnetic insulators of 3d metals, HSE06 missed the measured gap, mostly an edge of absorption, by 0.7 eV on average, and was usually too wide.", "The remaining notes are on the crystal's structure and ground state.", "Without a U, the gap in r²SCAN+rVV10 of a compound with moments on an open d shell can be several times too narrow.", "r²SCAN+rVV10 can choose the wrong magnetic order, or give one to a crystal that really has none."], "caution": "Some of these results are doubtful; see the notes after them.", "values": {"refractive_index_at_long_wavelengths": 3.0, "electronic_permittivity": 8.99, "refractive_index_at_589_nm": 3.59, "refractive_index_at_589_nm_by_polarisation": {"along a": 4.03, "along b": 3.01, "along c": 3.65}, "birefringence_at_long_wavelengths": 0.544, "birefringence_at_589_nm": 1.016, "abbe_number": null, "onset_of_direct_absorption_at_1_per_μm_eV": 1.94, "onset_above_band_gap_eV": 0.21, "onset_of_direct_absorption_at_10_per_μm_eV": 2.06, "direct_absorption_at_589_nm_per_μm": 10, "efficiency_of_an_ideal_solar_cell_0.5_μm_thick_by_direct_absorption_percent": 21.1}, "structure": {"cell": {"a": 5.726, "b": 8.923, "c": 5.711}, "sites": [["Fe", "4a", 0.0874, 0.049, 0], ["Ge", "4a", -0.0034, 0.6829, 0.1286], ["O", "4a", 0.0878, 0.0997, 0.6708], ["Se", "4a", 0.0656, 0.7166, 0.6871]], "relaxed_in": "r²SCAN+rVV10", "starting_structure": "a calculated one from the Open Quantum Materials Database"}, "ground_state": {"method": "r²SCAN+rVV10", "program": "dft", "energy_above_hull_meV_per_atom": 224, "magnetic_order": "antiferromagnetic"}, "notes_on_the_results": {"notes": ["Every transition is moved up by 0.86 eV, which makes the least direct gap 1.92 eV, as in HSE06. The band gap in HSE06 is 1.73 eV, and without phonons nothing is absorbed between the two.", "The transition across r²SCAN+rVV10's least direct gap is weak: its Kane energy 2|p|²/m is 0.01 eV, as a mean over polarisations (0.02 along a, 0.00 along b and 0.01 along c). Several states lie at each end, and the Kane energy is summed over those at one end. The first transition at that point whose mean Kane energy is 1 eV or more lies 1.47 eV higher.", "The polarisations' onsets lie close together: their spread, from where one reaches 1 per μm to where all do, is 0.02 eV.", "Up to 9 eV, the mean ε₂, smoothed by 0.1 eV, has peaks of 12 at 4.1 eV and 12 at 4.9 eV.", "Light of 589 nm lies above the direct gap, so the index there is the real part of a complex one, which we haven't tested and which can change fast with the wavelength. The mean index rises by 0.0693 from 656 to 486 nm, for an Abbe number of 37.3, which doesn't count, since the crystal absorbs at or near those wavelengths.", "Sunlight (AM1.5G) offers 21.6 mA/cm² above the band gap of 1.73 eV, of which a film 500 nm thick on a mirror, with no reflection at its front, absorbs 16.1 by direct transitions. With only the radiative loss of a perfect absorber with that gap, a film's efficiency would be 21.1%.", "The remaining notes are on the crystal's structure and ground state.", "The crystal's relaxation moved far from the starting structure."]}, "run_times": {"this_property": ["HSE06 single point with band energies (32 atoms, 12 k-points, bands at 10 k-points, spin-polarised): 1.9 min on 32 vCPUs (AMD EPYC).", "r²SCAN+rVV10 single point with independent-particle optics (32 atoms, 80 k-points, 40-point k-mesh for the optics, 363 bands, k·p interpolation between the k-points, spin-polarised): 3.2 min on 16 vCPUs (AMD EPYC).", "r²SCAN+rVV10 single point with independent-particle optics (32 atoms, 80 k-points, 1 k-point for the optics, 84 empty bands, spin-polarised): 2.8 min on 16 vCPUs (AMD EPYC).", "Together these used 2.6 vCPU-hours."]}}